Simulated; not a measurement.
{"formula": "Ba4CrAs4", "space_group": "P4_2/nmc", "property": "effective masses", "method": {"name": "r²SCAN+rVV10 without spin–orbit coupling or phonons, as the bare bands' conductivity masses, averaged over each edge's carriers at 300 K", "program": "The DFT code and BoltzTraP2 26.3.1", "known_error": "We have no test on magnets, whose masses depend strongly on the functional."}, "notes": ["A carrier's mass is the harmonic mean over directions.", "The distance to the next band is the least at one k-point, among the states within 0.1 eV of the edge.", "The masses are averaged over magnetic domains.", "The moments are held in their order, which a real crystal may have lost at 300 K. Another order, even of nearly the same energy, can halve or double a heavy mass.", "The remaining notes are on the crystal's structure and ground state.", "r²SCAN puts the magnetic metals Cr, Fe and Co too low in energy beside many of their compounds, so one that has been made can seem unstable, most of all where that element is among its competing phases.", "Without a U, the gap in r²SCAN+rVV10 of a compound with moments on an open d shell can be several times too narrow.", "r²SCAN+rVV10 can choose the wrong magnetic order, or give one to a crystal that really has none."], "caution": "Some of these results are doubtful; see the notes after them.", "structure": {"origin_choice": 2, "cell": {"a": 9.34, "c": 6.871}, "sites": [["Ba", "8g", 0.25, 0.0233, 0.5772], ["Cr", "2a", 0.75, 0.25, 0.75], ["As", "8g", 0.25, 0.5321, 0.0592]], "relaxed_in": "r²SCAN+rVV10", "starting_structure": "a calculated one from the Alexandria database"}, "values": {"electron_mass_mₑ": 1.4, "electron_masses_by_direction_mₑ": {"in the ab plane": 1.1, "along c": 3.0}, "electron_density_of_states_mass_mₑ": 2.2, "effective_density_of_conduction_states_at_300_K_per_cm3": 8e+19, "distance_to_the_next_conduction_band_of_its_spin_eV": 0.0, "hole_mass_mₑ": 2.1, "hole_masses_by_direction_mₑ": {"in the ab plane": 2.3, "along c": 1.7}, "hole_density_of_states_mass_mₑ": 3.0, "effective_density_of_valence_states_at_300_K_per_cm3": 1.3e+20, "distance_to_the_next_valence_band_of_its_spin_eV": 0.0}, "ground_state": {"method": "r²SCAN+rVV10", "program": "dft", "energy_above_hull_meV_per_atom": 75, "magnetic_order": "antiferromagnetic"}, "notes_on_the_results": {"notes": ["Two bands of one spin meet at the conduction bottom, to within 5 meV.", "Two bands of one spin meet at the valence top, to within 5 meV.", "The real crystal may be a metal, without these band edges.", "The magnetic cell is twice as large as the crystal's primitive cell. That folds the bands, so the next band can be the same one, brought from another wavevector."]}, "run_times": {"this_property": ["r²SCAN+rVV10 single point with band energies, 7 runs (36 atoms, 36 k-points, spin-polarised): from 64 s (bands at 2 k-points) to 12 min (bands at 320 k-points) on 16 vCPUs, summing to 42 min.", "BoltzTraP2, band interpolation and Boltzmann transport (36 atoms, 36 bands, 425 irreducible k-points): 14 s on 4 vCPUs (AMD EPYC).", "Together these used 11 vCPU-hours."]}}